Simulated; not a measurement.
{"formula": "SrNbGe3", "space_group": "P6_3/mmc", "property": "optical response and colour of a metal", "method": {"name": "r²SCAN", "program": "dft", "known_error": "In our tests on 21 metals, its reflectance near 633 nm missed the measured one by 4 percentage points in the median, but by 19 to 28 in copper, TiN and AuAl₂, and in an earlier test by 38 in VN."}, "notes": ["The spectrum is that of independent particles, without local fields or spin–orbit coupling. The free electrons' damping isn't calculated, but taken as 0.1 eV. The transitions between bands are smeared by 0.1 eV, and their lifetimes, which would smooth peaks and dips, are left out.", "A reflectance is a flat surface's at normal incidence, and the colour is that of its mirror reflection in daylight. They and ε are means over polarisations. The film is free-standing and has that mean ε, and the sunlight is AM1.5G. The sphere is far smaller than the wavelength, and a value for a range is a mean over photon energy. The dip is the lowest clear local minimum from 390 to 750 nm, and its place is only rough.", "The lowest plasmon is taken as the first energy at which ε₁ rises through zero with an ε₂ under 2, or under 5 if that zero is sharp. The strongest peak of energy loss can lie far higher. Over 8 eV ε₁ often grazes zero, so the plasmon can be many eV wide, and another zero could have counted. Its energy hasn't been tested against measurement."], "structure": {"cell": {"a": 6.391, "c": 6.003}, "sites": [["Sr", "2c", "1/3", "2/3", 0.25], ["Nb", "2a", 0, 0, 0], ["Ge", "6h", 0.8005, 0.601, 0.25]], "relaxed_in": "r²SCAN", "starting_structure": "a calculated one from the Alexandria database"}, "values": {"unscreened_plasma_energy_of_free_electrons_eV": 3.06, "least_unscreened_plasma_energy_over_polarisations_eV": 2.74, "polarisation_of_plasmon_and_onset": "across c", "lowest_plasmon_eV": 15.33, "interband_onset_eV": null, "reflectance_percent": {"450 nm": 49, "550 nm": 47, "633 nm": 53, "650 nm": 53}, "permittivity_at_633_nm": {"ε1": 5.4, "ε2": 21}, "dip_in_reflectance": {"wavelength_nm": 530, "reflectance_percent": 47}, "interband_ε2": {"0.5 eV": 24, "0.75 eV": 30, "1 eV": 25, "1.25 eV": 18, "1.5 eV": 25, "2 eV": 21, "3 eV": 16, "5 eV": 8.0}, "colour_CIELAB": {"L*": 75, "a*": 4, "b*": 0, "C*": 4}, "sunlight_absorbed_by_an_opaque_piece_percent": 49, "daylight_through_a_10_nm_film_percent": 24, "width_of_hyperbolic_range_eV": 0.0, "absorption_of_a_small_sphere_in_water_um2_per_um3": {"400 to 700 nm": 12, "700 to 1350 nm": 4.5}, "mean_interband_ε2_from_800_to_2500_nm": 24}, "ground_state": {"method": "r²SCAN", "program": "dft", "energy_above_hull_meV_per_atom": 43, "magnetic_order": "none"}, "notes_on_the_results": {"notes": ["The free electrons' plasma energy is 3.06 eV (3.2 across c and 2.7 along c). The plasmon is given for light polarised across c, where the crystal conducts best. That polarisation's ε₁ first rises through zero at 0.47 eV, but with an ε₂ of 39 that is too damped to count as a plasmon. The lowest zero that is sharp, or has little loss, is the plasmon at 15.33 eV.", "Up to 8 eV, the mean ε₂ of the transitions between bands has local peaks of 33 at 0.8 eV, 25 at 1.6 eV and 20 at 3.6 eV. For light polarised across c, the ε₂ of the transitions between bands is already over 1 at 0.3 eV, the lowest energy that is looked at, so no onset is given. A clear window, in which it stays under 1 just above the plasmon, is looked for only where the plasmon lies under 5 eV.", "At 633 nm, depending on the polarisation, it reflects 54% across c and 50% along c, a contrast of 4 points.", "The absorption of a small sphere of it in water has no strong, clear peak between 0.5 and 5 eV, but rises to 64 μm² per μm³ by 5 eV. The sphere's plasmon needs ε₁ near −3.5 and a small ε₂.", "From 2.66 eV to 3.63 eV, ε₁ is negative for one polarisation and positive for another, and that is the widest of several such stretches. But to count as hyperbolic it has to be larger in size than ε₂ in both, and no such range is 0.05 eV wide. Within that stretch it comes nearest at 3.36 eV, where ε is 7.8 + 19i across c and −7.0 + 17i along c."]}, "run_times": {"this_property": ["r²SCAN single point with independent-particle optics (10 atoms, 7×7×7 k-mesh, 147 bands, k·p interpolation between the k-points): 77 s on 4 vCPUs (AMD EPYC)."]}}